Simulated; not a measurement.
{"formula": "CaMoO4", "space_group": "I4_1/a", "property": "barrier to an ion's migration", "of": {"ion": "Ca", "charge": 2, "mechanism": "vacancy", "path": "the easiest"}, "method": {"name": "HSE06 in a supercell, on paths from nudged elastic bands in the learned potential PET-MAD", "program": "The DFT code, with UPET 0.3.1 and ASE 3.30 for the paths", "known_error": "In our tests on 21 barriers of charged defects in insulators, nearly all of them vacancies, HSE06 missed the measured one by 0.16 eV on average and was too low in 17, where r²SCAN missed by 0.13 eV."}, "notes": ["The barrier is the least energy, above the lowest form of one isolated vacancy, at which the hops that were found join into an endless path. The energy to make the vacancy, its binding to other defects, and zero-point motion are left out.", "The supercell has 96 atoms and repeats every 10.5 Å, with the crystal's lattice held. The vacancy is made by removing Ca²⁺, against a uniform background charge, so no polaron goes with it. The lattice is r²SCAN's, and HSE06's own could give another barrier. The potential has no notion of charge, so its own energies may be those of another charge.", "The potential's own values and the size corrections come from structures that the learned potential PET-MAD relaxed and DFT didn't. The potential was trained on r²SCAN, and has no notion of charge.", "Each energy has its own size correction, for the strain between the defect and its periodic copies, which the potential finds in a cell of 192 atoms. By a sum over point charges, the charge's interaction with its copies makes the barrier too high by about 0.6 eV divided by the static permittivity, which wasn't calculated.", "HSE06 samples the supercell's whole zone with one special k-point.", "Fixed settings of the search for hops, unless a run says otherwise: BFGS relaxes the defect's forms to 0.015 eV/Å or for 150 steps, whichever comes first. A band starts with 5 to 9 images between its ends, and has springs of 1 eV/Å² and the improved tangent. FIRE moves it to 0.3 eV/Å or for 25 steps, and then, with its top image climbing and looser limits for the others, to 0.04 eV/Å or for 80 steps. A band that passes a resting place is split there. A top image that hasn't settled is then moved on its own, by BFGS. A hop is given up if its ends relax to other places, if over 0.12 eV/Å is left on its top image, or if an atom jumps over 2.2 Å between images. In a larger cell BFGS relaxes each form and saddle to 0.01 eV/Å or for 110 steps, with a saddle kept from moving along its band. Any band still running 120 minutes into the search is stopped, and so is any relaxation at 180 minutes.", "Fixed settings of DFT's correction of a hop: it takes up to 10 quasi-Newton steps, which start from the potential's force constants and move no atom over 0.2 Å. They end once the next is predicted to change the energy by under 0.02 eV, or 0.06 after the last that is allowed, and that change is added. A saddle whose first forces reach 0.15 eV/Å (rms) is also tested by a step off it, if any step is left. HSE06 takes its own such steps after the semilocal functional's, from that one's geometry and force constants wherever it has settled the cell.", "The remaining notes are on the crystal's structure and ground state.", "In a wide-gap oxide of Ti, V, Nb, Ta, Mo or W, the gap in r²SCAN is typically 0 to 15% below the measured edge of absorption, by our tests."], "caution": "Some of these results are doubtful; see the notes after them.", "structure": {"origin_choice": 2, "cell": {"a": 5.226, "c": 11.382}, "sites": [["Ca", "4a", 0, 0.25, 0.125], ["Mo", "4b", 0, 0.25, 0.625], ["O", "16f", 0.1505, 0.0075, 0.7098]], "relaxed_in": "r²SCAN", "starting_structure": "a measured one from the Crystallography Open Database"}, "values": {"barrier_eV": 1.81, "path_crosses_the_crystal": "in all three directions", "hops_calculated_in_DFT": [{"between": "two Ca sites", "length_Å": 3.86, "direction": "along ⟨201⟩", "saddle_above_the_lowest_form_eV": 1.81}], "neighbours_of_the_moving_ion": {"at_the_limiting_saddle": "4 O at 2.10 to 2.38 Å", "nearest_other_atom_there": "O at 3.06 Å", "nearest_O_there_had_they_not_moved": "1.51 to 2.54 Å", "nearest_O_when_it_is_on_its_lattice_site": "8 at 2.45 Å"}, "size_correction_in_the_barrier_eV": -0.08, "by_the_learned_potential_alone": {"barrier_eV": 1.83, "energies_along_the_limiting_hop_without_size_correction_eV": [0.0, 0.33, 0.95, 1.58, 1.91, 1.5, 0.89, 0.32, 0.01], "limiting_hop_bows_by_Å": 0.2}}, "ground_state": {"method": "r²SCAN", "program": "dft", "energy_above_hull_meV_per_atom": 0, "magnetic_order": "none"}, "notes_on_the_results": {"notes": ["For comparison, r²SCAN by the DFT code puts the limiting saddle 1.97 eV above the same form of the vacancy, with the same correction for the cell's size, where HSE06 has 1.81.", "On the vacancy as r²SCAN had relaxed it, HSE06 found forces of 0.58 eV/Å (rms), and took 1 step, which moved atoms by up to 0.04 Å. On the saddle as r²SCAN had relaxed it, HSE06 found forces of 0.58 eV/Å (rms), and took 1 step, which moved atoms by up to 0.05 Å.", "In the supercell the potential has 1.91 eV for the saddle that limits its own easiest path, and on the same structures, with no atom moved, a second potential, PET-OMat, has 1.94 eV.", "The search follows a limited number of forms and hops, and can miss a lower path. Of 2 candidate hops, 1 was followed to a saddle.", "The remaining notes are on the crystal's structure and ground state.", "Learned potentials relaxed some other structures of this formula and put them higher, and DFT didn't calculate them, so one may still be lower."]}, "run_times": {"this_property": ["HSE06 single point, 6 runs: from 6 s (12 atoms, 3×3×3 k-mesh) to 84 s (95 atoms, 1 k-point, charged cell) on 16 vCPUs (AMD EPYC), summing to 5.8 min.", "r²SCAN single point, 5 runs: from 5 s (12 atoms, 3×3×3 k-mesh) to 36 s (95 atoms, 1 k-point, charged cell) on 4 vCPUs (AMD EPYC), summing to 2.2 min.", "The learned potential PET-MAD, relaxations and nudged elastic bands for a vacancy's hops (95 atoms, at least 1 path, minima and saddles relaxed again with 191 atoms): 3.2 min on 16 vCPUs (AMD EPYC).", "The learned potential PET-MAD, finite-difference Hessian to precondition DFT's steps, 2 runs (95 atoms): 3.1 min each on 4 vCPUs (AMD EPYC).", "Together these used 3.0 vCPU-hours."]}}